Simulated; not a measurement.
{"formula": "LaRhSn2", "space_group": "Cmcm", "property": "relaxed structure and formation energy", "method": {"name": "r²SCAN", "program": "dft", "known_error": "On alloys and other crystals with few anions or none in our tests, it missed measured formation enthalpies by 0.05 eV per atom and volumes by 1.5% on average. Its competing phases and elements may have used any of our builds. Put on one zero, their energies agreed within 0.13 meV per atom in nine of ten, but about one magnetic run in fifty ended in another state."}, "notes": ["A learned potential took the relaxation's first steps, and DFT finished it. No distortion of lower symmetry was looked for, except any that an order of spins or orbitals brings, so the crystal may be unstable against one.", "The values with spin–orbit coupling rest on a further run, with no atom moved. All the others leave it out.", "The hull is built from a list of measured and predicted phases of these elements, in the same method. Most of those were relaxed by a learned potential and then loosely by DFT, which in a few left the potential's cell as it was.", "In our tests the cohesive energies of 22 transition metals missed by 0.4 eV per atom on average, and a compound carries its elements' errors in proportion.", "The states at the Fermi level are averaged over about 0.1 eV.", "A crystal with this formula and space group has been made, but this one began from another, predicted structure, and needn't have the same arrangement of atoms.", "The formation energy is relative to double hcp La, fcc Rh and grey Sn.", "r²SCAN puts grey tin, the reference for Sn, about 0.1 eV per atom too far below white tin, the metal (against the real difference in Mehl et al., arXiv:2010.07168). So a metal's formation energy can be about 0.1 eV too high for each Sn atom, as our fit to measured intermetallics also finds, with a wide scatter. That changes its energy above the hull only where elemental Sn is a competing phase."], "values": {"formation_energy_eV_per_atom": -0.818, "energy_above_hull_meV_per_atom": 26, "cohesive_energy_eV_per_atom": 4.79, "band_gap_eV": 0.0, "states_at_fermi_level_per_eV_per_atom": 0.35, "unenhanced_sommerfeld_coefficient_mJ_per_K2_per_mol_of_atoms": 0.81, "density_g_per_cm3": 8.36, "volume_Å3_per_atom": 23.81, "magnetic_order": "none", "formation_energy_with_spin_orbit_eV_per_atom": -0.817, "band_gap_with_spin_orbit_eV": 0.0, "states_at_fermi_level_with_spin_orbit_per_eV_per_atom": 0.35, "dimensions_of_bonding": 3, "is_polar": false, "nearest_neighbours_Å": {"Rh–Sn": 2.75, "La–Rh": 3.05}, "neighbours": {"La": "3 Rh (1 at 3.05 and 2 at 3.51 Å), 10 Sn (4 at 3.27, 2 at 3.60 and 4 at 3.68 Å) and 2 La at 4.00 Å", "Rh": "6 Sn (4 at 2.75 and 2 at 2.78 Å) and 3 La (1 at 3.05 and 2 at 3.51 Å)", "Sn": "3 Rh (2 at 2.75 and 1 at 2.78 Å), 4 Sn (1 at 3.04, 2 at 3.25 and 1 at 3.56 Å) and 5 La (2 at 3.27, 1 at 3.60 and 2 at 3.68 Å)"}, "lowest_mixture_of_other_formulas": [{"formula": "La5Rh4Sn10", "space_group": "P4/mbm", "share_of_atoms": 0.594, "formation_energy_eV_per_atom": -0.827, "structure_is_by_analogy": true}, {"formula": "La2Rh3Sn5", "space_group": "Ibam", "share_of_atoms": 0.312, "formation_energy_eV_per_atom": -0.789, "structure_is_from": "the Materials Project"}, {"formula": "LaRhSn", "space_group": "P-62m", "share_of_atoms": 0.094, "formation_energy_eV_per_atom": -0.937, "structure_is_from": "the Materials Project"}], "energy_above_that_mixture_meV_per_atom": 8}, "structure": {"cell": {"a": 4.463, "b": 11.528, "c": 7.403}, "sites": [["La", "4c", 0, 0.0658, 0.25], ["Rh", "4c", 0, 0.801, 0.25], ["Sn", "8f", 0, 0.3485, 0.0447]], "relaxed_in": "r²SCAN", "before_relaxation": {"source": "a calculated one from the Alexandria database", "space_group": "Cmcm", "cell": {"a": 4.517, "b": 11.381, "c": 7.445}, "sites": [["La", "4c", 0, 0.0682, 0.25], ["Rh", "4c", 0, 0.801, 0.25], ["Sn", "8f", 0, 0.3529, 0.0444]]}}, "notes_on_the_results": {"notes": ["The crystal lies 26 meV per atom above another structure of this formula, one from the Materials Project in space group Cmcm too but with its atoms arranged differently. That structure has a formation energy of −0.844 eV per atom and 24.4 Å³ per atom, and is listed with 16 atoms in its primitive cell. On its own mesh of k-points, that structure's gap is zero in r²SCAN.", "No lower state came from starting with parallel spins."]}, "run_times": {"relaxation_and_ground_state": ["The learned potential PET-MAD, first guess at the structure, which DFT may not use (8 atoms): 9 s on 4 vCPUs (AMD EPYC).", "r²SCAN single point, 5 runs (8 atoms): from 17 s (162 k-points, light settings) to 37 s (540 k-points) on 4 vCPUs (Intel Xeon), summing to 2.2 min.", "r²SCAN relaxation, 2 runs (8 atoms, 5 steps): 8 s (240 k-points) and 23 s (540 k-points) on 16 vCPUs (Intel Xeon).", "r²SCAN single point with band energies (8 atoms, 240 k-points, bands at 208 k-points): 30 s on 16 vCPUs (Intel Xeon).", "r²SCAN single point with density of states (8 atoms, 108 k-points, 864-point k-mesh for the density of states): 43 s on 4 vCPUs (Intel Xeon).", "r²SCAN+SOC single point with density of states (8 atoms, 108 k-points, 864-point k-mesh for the density of states): 35 s on 16 vCPUs (Intel Xeon).", "Together these used 38 vCPU-minutes."]}}